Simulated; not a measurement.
{"material": "amorphous SiO₂/largely crystalline HfO₂ with an oxide layer of 50% Ca and 50% Sn", "family": "dipole layers between amorphous silica and largely crystalline hafnia", "design": {"dopant": "Sn", "codopant": "Ca", "share": 50}, "added_cations_1e14_per_cm2": {"Ca": 3.63, "Sn": 3.63}, "method": "Learned potentials made this structure. NEP89 quenched the two films, and PET-MAD relaxed them, and then, with every mass set to 25 u, melted the middle of the stack at 5000 K, held it at 3200 K for 4.5 ps, cooled it to 1400 K in 9 ps and then to 100 K, and relaxed it. r²SCAN at 500 eV (PAW, Γ point, dipole correction) then relaxed it for up to 12 steps, towards 0.12 eV/Å. Atoms tagged 0 stayed where the potentials put them, and those tagged 2 moved as one body. The undoped stacks' and crystalline oxides' values were calculated beforehand in the DFT code, with the same PAW files. A threshold shift is the vacuum step of a blank, which is the same stack with a layer of HfO₂, less this stack's.", "check_against_measurements": "This method missed its check: for six elements, differences between mean shifts were 0.32 V off, where 0.25 was allowed and predicting no change gives 0.44. That supports a large change's direction, and not its size. The other quantities are unchecked. No measured shift was compared for Ca. No measured shift was compared for Sn.", "limits": "There is no silicon channel, gate metal or fixed charge, and the layer was put at the interface by hand. The potentials have no explicit long-range electrostatics. PET-MAD's energies favour large dipoles more than r²SCAN's do, so it probably exaggerates differences between layers. The slab's free faces can set its gap. The melt's height is fixed by an assumed volume for each oxide, which the added thickness mostly repeats.", "note": "This is one small glass. Its step scatters from glass to glass by 0.6 to 1.2 V, depending on the layer, so only the mean of many is a prediction. A state's shares are as the DFT code divides it among the atoms, and another division would give other shares.", "zero_of_the_shifts": "The blank only adds HfO₂ to HfO₂, which should shift nothing, yet its vacuum step lies 0.26 ± 0.05 V from that of the stack with no layer, for an unknown cause. So the zero of these shifts is unsure by about that much, and those from the blank were mostly more negative than the measured ones.", "threshold_shift_of_all_cells_V": {"mean": -0.522, "standard_error": 0.074, "cells": 123, "mean_from_the_stack_with_no_layer": -0.273}, "r2SCAN": {"vacuum_step_hafnia_less_silica_eV": -0.682, "slab_gap_eV": 3.425, "highest_filled_state_shares": {"Si": 0.0, "O": 0.96, "Hf": 0.04, "Ca": 0.0, "Sn": 0.0}, "lowest_empty_state_shares": {"Si": 0.03, "O": 0.57, "Hf": 0.08, "Ca": 0.02, "Sn": 0.29}, "threshold_shift_V": -0.736, "largest_force_left_eV_per_angstrom": 0.068, "dopants": {"Ca": {"effective_coordination_number": 4.36, "oxygen_bond_angstrom": 2.34, "share_of_its_oxygens_on_Si": 0.29, "share_of_its_oxygens_on_Hf": 0.65}, "Sn": {"effective_coordination_number": 5.04, "oxygen_bond_angstrom": 2.026, "share_of_its_oxygens_on_Si": 0.37, "share_of_its_oxygens_on_Hf": 0.58}}, "Si_O_Si_bridges": 43, "oxygens_on_one_Si": 10, "O_O_bonds": 0}, "structure_from_the_learned_potentials": {"cell_angstrom": [10.5, 10.5, 29.0], "elements": "Si O O Si Si Si Si O O Si Si O Si O O O O O O Si O O Si O O O O Si O Si O Si O O O O O O Si O O O Si O Si O Si Si O Si O Si Si O O Si O O O O O O O Si O Si O O O O O O O O O Hf Hf Hf O O O Hf O Hf O Hf O Hf Hf Hf O O O Hf O O Hf Hf O O Hf Hf O O O Hf O O Hf O O Hf O O O O O Hf Hf O O Hf O O Hf O O Hf Hf O O O O O O O O O O O Hf O O O Ca O O O O Sn O O Ca O O Sn O O O Sn Sn Ca O Ca", "tags": "00011000001101010111011001100101111101110100111110001101111001001010101012121222221222212211211211212121112211121121212211221222211121121121112211111111111111111111", "positions_angstrom": [[0.76, 0.581, 5.958], [4.452, 4.374, 8.124], [8.65, 3.185, 6.847], [2.108, 5.581, 15.303], [9.914, 5.301, 10.364], [4.683, 7.5, 6.657], [5.706, 1.906, 6.05], [0.191, 9.733, 6.664], [2.17, 0.05, 5.305], [8.631, 1.666, 6.258], [6.158, 6.816, 10.563], [4.592, 7.15, 10.397], [9.533, 9.768, 7.807], [0.963, 2.559, 14.042], [4.379, 6.017, 6.044], [0.492, 4.755, 11.486], [1.183, 1.844, 6.883], [1.686, 1.138, 10.827], [8.564, 5.326, 11.238], [8.168, 1.432, 11.665], [5.341, 3.475, 5.786], [5.512, 9.959, 9.428], [7.372, 4.354, 11.705], [3.704, 10.429, 7.56], [3.813, 7.754, 8.013], [0.382, 9.431, 11.47], [10.326, 6.889, 10.073], [9.352, 4.511, 7.451], [2.787, 3.875, 6.147], [0.618, 5.586, 12.911], [4.206, 8.718, 5.667], [0.485, 3.102, 15.428], [10.396, 10.125, 9.136], [7.239, 4.037, 13.261], [8.471, 5.888, 16.538], [7.328, 0.222, 11.03], [7.197, 1.58, 5.507], [6.705, 8.207, 11.208], [3.236, 4.266, 9.272], [6.113, 5.342, 11.297], [8.646, 0.603, 7.5], [3.347, 3.578, 10.753], [1.56, 3.396, 7.094], [2.054, 3.38, 8.64], [3.306, 7.24, 9.455], [1.011, 4.574, 15.951], [0.784, 7.883, 10.999], [3.123, 1.955, 11.029], [2.158, 8.145, 10.154], [7.62, 7.162, 7.806], [9.89, 1.242, 5.264], [4.726, 0.668, 8.59], [6.069, 9.715, 10.972], [3.566, 1.744, 12.581], [8.622, 8.436, 7.803], [0.307, 0.296, 10.537], [7.042, 6.658, 9.218], [4.017, 1.423, 9.8], [4.675, 0.474, 17.686], [9.582, 4.357, 9.047], [0.354, 4.46, 6.815], [0.866, 7.148, 12.432], [4.675, 0.869, 5.33], [4.265, 4.461, 6.499], [9.69, 1.308, 11.086], [3.661, 10.243, 5.935], [2.656, 5.763, 9.405], [8.454, 5.859, 7.222], [7.911, 7.491, 18.708], [5.608, 1.663, 7.667], [7.534, 2.843, 11.092], [6.298, 7.531, 6.919], [0.022, 5.346, 20.101], [6.574, 1.685, 23.733], [5.492, 8.71, 19.998], [5.136, 1.684, 22.207], [2.836, 1.534, 17.152], [10.391, 5.179, 22.203], [6.248, 10.432, 21.92], [9.018, 5.178, 23.671], [3.722, 6.939, 21.728], [10.386, 1.683, 22.204], [7.482, 2.275, 18.424], [5.133, 8.685, 22.213], [3.72, 10.437, 21.725], [7.721, 10.432, 23.305], [8.98, 3.423, 21.72], [9.176, 5.727, 18.482], [7.724, 6.931, 23.306], [7.724, 3.428, 23.303], [0.014, 8.73, 20.106], [2.478, 3.396, 18.014], [3.762, 8.689, 23.685], [9.29, 1.92, 17.532], [7.553, 5.036, 19.553], [8.974, 6.933, 21.721], [0.999, 10.39, 19.351], [1.545, 7.158, 19.492], [1.322, 8.684, 23.732], [4.801, 8.282, 15.872], [2.471, 6.933, 23.31], [6.27, 3.365, 19.594], [6.257, 3.432, 21.912], [7.726, 8.59, 15.608], [2.424, 5.293, 19.613], [1.087, 3.625, 19.529], [1.007, 3.431, 21.912], [6.579, 5.18, 23.733], [6.03, 1.86, 16.63], [6.448, 5.965, 14.759], [5.111, 3.414, 17.975], [2.473, 3.431, 23.306], [2.552, 9.02, 19.709], [9.347, 3.148, 15.661], [1.0, 6.933, 21.919], [2.644, 1.142, 19.222], [0.998, 10.434, 21.919], [6.297, 6.778, 19.605], [2.469, 10.434, 23.309], [9.014, 8.683, 23.676], [5.521, 6.346, 17.831], [6.423, 7.233, 16.193], [3.764, 1.684, 23.682], [3.729, 3.43, 21.724], [3.788, 5.098, 18.105], [6.249, 6.934, 21.922], [1.327, 5.181, 23.732], [10.385, 8.684, 22.205], [5.14, 5.181, 22.209], [9.786, 0.129, 18.264], [2.926, 7.105, 17.924], [9.933, 9.772, 14.7], [8.97, 10.434, 21.718], [5.077, 5.114, 20.046], [9.982, 3.752, 18.274], [6.574, 8.682, 23.736], [0.813, 1.933, 16.593], [3.551, 5.216, 15.949], [1.321, 1.687, 23.734], [5.32, 1.577, 20.144], [4.217, 10.381, 19.576], [1.717, 7.177, 15.462], [3.768, 5.182, 23.678], [9.014, 1.678, 23.678], [4.963, 4.202, 14.381], [2.04, 5.257, 13.692], [0.278, 1.768, 20.057], [8.268, 1.234, 13.257], [5.021, 9.953, 12.174], [8.123, 4.656, 14.946], [1.962, 10.042, 17.297], [0.176, 7.02, 18.029], [0.936, 0.4, 13.607], [4.102, 2.041, 15.601], [6.63, 3.462, 15.719], [8.063, 10.378, 14.737], [2.84, 9.987, 14.695], [9.834, 5.556, 13.93], [7.904, 0.95, 16.41], [4.382, 0.376, 13.839], [2.936, 8.537, 16.358], [8.341, 9.531, 19.586], [6.061, 0.502, 14.85], [9.93, 7.716, 15.766]]}, "structure_after_r2SCAN": {"cell_angstrom": [10.5, 10.5, 29.0], "elements": "Si O O Si Si Si Si O O Si Si O Si O O O O O O Si O O Si O O O O Si O Si O Si O O O O O O Si O O O Si O Si O Si Si O Si O Si Si O O Si O O O O O O O Si O Si O O O O O O O O O Hf Hf Hf O O O Hf O Hf O Hf O Hf Hf Hf O O O Hf O O Hf Hf O O Hf Hf O O O Hf O O Hf O O Hf O O O O O Hf Hf O O Hf O O Hf O O Hf Hf O O O O O O O O O O O Hf O O O Ca O O O O Sn O O Ca O O Sn O O O Sn Sn Ca O Ca", "tags": "00011000001101010111011001100101111101110100111110001101111001001010101012121222221222212211211211212121112211121121212211221222211121121121112211111111111111111111", "positions_angstrom": [[0.76, 0.581, 5.958], [4.452, 4.374, 8.124], [8.65, 3.185, 6.847], [2.268, 5.837, 15.103], [9.937, 5.378, 10.3], [4.683, 7.5, 6.657], [5.706, 1.906, 6.05], [0.191, 9.733, 6.664], [2.17, 0.05, 5.305], [8.631, 1.666, 6.258], [6.137, 6.869, 10.559], [4.561, 7.174, 10.412], [9.533, 9.768, 7.807], [1.012, 2.901, 13.816], [4.379, 6.017, 6.044], [0.547, 4.844, 11.378], [1.183, 1.844, 6.883], [1.694, 1.2, 10.803], [8.583, 5.412, 11.16], [8.21, 1.534, 11.484], [5.341, 3.475, 5.786], [5.512, 9.98, 9.427], [7.408, 4.412, 11.6], [3.704, 10.429, 7.56], [3.813, 7.754, 8.013], [0.355, 9.524, 11.406], [10.318, 6.971, 9.985], [9.352, 4.511, 7.451], [2.787, 3.875, 6.147], [0.714, 5.683, 12.786], [4.206, 8.718, 5.667], [0.6, 3.399, 15.241], [10.448, 10.126, 9.085], [7.37, 4.076, 13.148], [8.56, 6.162, 16.317], [7.407, 0.259, 10.926], [7.197, 1.58, 5.507], [6.694, 8.254, 11.198], [3.225, 4.302, 9.251], [6.117, 5.39, 11.279], [8.646, 0.603, 7.5], [3.373, 3.636, 10.728], [1.56, 3.396, 7.094], [2.054, 3.38, 8.64], [3.289, 7.268, 9.449], [1.167, 4.85, 15.774], [0.764, 7.99, 10.911], [3.134, 2.019, 10.988], [2.151, 8.224, 10.082], [7.62, 7.162, 7.806], [9.89, 1.242, 5.264], [4.726, 0.668, 8.59], [6.121, 9.782, 10.956], [3.563, 1.805, 12.526], [8.622, 8.436, 7.803], [0.32, 0.372, 10.457], [7.014, 6.69, 9.212], [4.013, 1.464, 9.764], [4.838, 0.756, 17.461], [9.582, 4.357, 9.047], [0.354, 4.46, 6.815], [0.89, 7.253, 12.326], [4.675, 0.869, 5.33], [4.265, 4.461, 6.499], [9.699, 1.452, 10.826], [3.661, 10.243, 5.935], [2.632, 5.795, 9.367], [8.454, 5.859, 7.222], [8.097, 7.806, 18.506], [5.608, 1.663, 7.667], [7.505, 2.92, 10.933], [6.298, 7.531, 6.919], [0.19, 5.698, 19.848], [6.757, 2.017, 23.478], [5.681, 9.034, 19.743], [5.319, 2.016, 21.952], [2.992, 1.83, 16.952], [10.574, 5.511, 21.948], [6.431, 10.765, 21.665], [9.202, 5.51, 23.416], [3.905, 7.271, 21.473], [10.569, 2.015, 21.949], [7.643, 2.572, 18.22], [5.316, 9.017, 21.958], [3.903, 10.769, 21.47], [7.904, 10.764, 23.05], [9.163, 3.756, 21.465], [9.326, 6.046, 18.247], [7.907, 7.264, 23.05], [7.908, 3.761, 23.048], [0.181, 9.027, 19.856], [2.633, 3.697, 17.79], [3.946, 9.021, 23.43], [9.462, 2.217, 17.373], [7.704, 5.349, 19.301], [9.157, 7.266, 21.466], [1.167, 10.689, 19.125], [1.682, 7.465, 19.243], [1.505, 9.016, 23.477], [4.891, 8.572, 15.553], [2.654, 7.266, 23.055], [6.422, 3.681, 19.361], [6.44, 3.764, 21.657], [7.852, 8.804, 15.335], [2.586, 5.607, 19.378], [1.249, 3.956, 19.291], [1.19, 3.763, 21.657], [6.763, 5.512, 23.478], [6.217, 2.099, 16.46], [6.566, 6.182, 14.458], [5.25, 3.691, 17.763], [2.656, 3.764, 23.051], [2.724, 9.314, 19.49], [9.474, 3.415, 15.519], [1.183, 7.266, 21.664], [2.817, 1.445, 19.001], [1.181, 10.767, 21.664], [6.467, 7.1, 19.344], [2.652, 10.767, 23.054], [9.198, 9.016, 23.42], [5.684, 6.675, 17.566], [6.495, 7.487, 15.864], [3.947, 2.016, 23.426], [3.912, 3.762, 21.469], [3.959, 5.39, 17.898], [6.432, 7.267, 21.666], [1.51, 5.513, 23.477], [10.568, 9.016, 21.95], [5.323, 5.513, 21.953], [9.949, 0.414, 18.061], [3.076, 7.403, 17.682], [10.106, 10.027, 14.557], [9.154, 10.766, 21.463], [5.235, 5.441, 19.782], [10.15, 4.074, 18.048], [6.758, 9.015, 23.48], [0.986, 2.209, 16.36], [3.719, 5.484, 15.731], [1.505, 2.019, 23.479], [5.494, 1.892, 19.899], [4.381, 10.679, 19.35], [1.87, 7.424, 15.219], [3.951, 5.515, 23.422], [9.197, 2.01, 23.423], [5.078, 4.394, 14.174], [2.18, 5.441, 13.509], [0.436, 2.098, 19.783], [8.418, 1.39, 13.064], [5.129, 10.1, 12.174], [8.221, 4.876, 14.774], [2.119, 10.343, 17.123], [0.334, 7.321, 17.756], [1.086, 0.717, 13.486], [4.258, 2.262, 15.36], [6.735, 3.734, 15.575], [8.24, 10.616, 14.589], [2.908, 10.222, 14.561], [9.935, 5.694, 13.799], [8.087, 1.202, 16.249], [4.512, 0.571, 13.815], [3.039, 8.809, 16.15], [8.489, 9.844, 19.368], [6.245, 0.762, 14.708], [10.066, 7.911, 15.47]]}, "run_times": ["melt and quench of 2 cells with the learned potential PET-MAD, 64 runs (164 atoms): 2,916 to 5,098 s each on 4 vCPUs (AMD EPYC, Intel Xeon).", "r²SCAN relaxation, 128 runs (164 atoms): 119 to 1,020 s each on 16 vCPUs (AMD EPYC, Intel Xeon).", "HSE06 single point, 2 runs (164 atoms): 821 to 843 s each on 16 vCPUs (Intel Xeon)."]}